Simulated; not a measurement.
{"formula": "Sr3In7Ga4", "space_group": "C2/m", "property": "relaxed structure and formation energy", "method": {"name": "r²SCAN", "program": "dft", "known_error": "On alloys and other crystals with few anions or none in our tests, it missed measured formation enthalpies by 0.05 eV per atom and volumes by 1.5% on average. Its competing phases and elements may have used any of our builds. Put on one zero, their energies agreed within 0.13 meV per atom in nine of ten, but about one magnetic run in fifty ended in another state."}, "notes": ["The hull is built from a list of measured and predicted phases of these elements, in the same method. Most of those were relaxed by a learned potential and then loosely by DFT, which in a few left the potential's cell as it was.", "The states at the Fermi level are averaged over about 0.1 eV.", "A label such as Sr1 counts that element's sites, in the structure's order.", "The formation energy is relative to fcc Sr (ferromagnetic in r²SCAN, unlike the real metal; the moments lower that metal by about 8 meV per Sr atom), tetragonal In and α-Ga.", "Our list of phases has no other structure of this formula, so none was compared."], "values": {"formation_energy_eV_per_atom": -0.411, "energy_above_hull_meV_per_atom": 44, "cohesive_energy_eV_per_atom": 2.81, "band_gap_eV": 0.0, "states_at_fermi_level_per_eV_per_atom": 0.34, "unenhanced_sommerfeld_coefficient_mJ_per_K2_per_mol_of_atoms": 0.79, "density_g_per_cm3": 6.21, "volume_Å3_per_atom": 25.69, "magnetic_order": "none", "dimensions_of_bonding": 3, "is_polar": false, "nearest_neighbours_Å": {"In–Ga": 2.75, "Sr–Ga": 3.36}, "neighbours": {"Sr1": "6 Ga (2 at 3.49 and 4 at 3.50 Å) and 10 In (4 at 3.68, 2 at 3.82 and 4 at 3.86 Å)", "Sr2": "5 Ga (2 at 3.36, 2 at 3.50 and 1 at 3.97 Å) and 10 In at 3.42 to 3.87 Å", "In1": "2 Ga at 3.20 Å, 6 In (4 at 3.28 and 2 at 3.35 Å) and 4 Sr at 3.53 Å [cuboctahedron]", "In2": "3 Ga (2 at 2.83 and 1 at 2.94 Å), 5 In (2 at 3.28, 1 at 3.35 and 2 at 3.42 Å) and 4 Sr (2 at 3.48, 1 at 3.61 and 1 at 3.82 Å)", "In3": "4 Ga (1 at 2.75 and 3 at 2.83 Å), 1 In at 3.07 Å and 5 Sr (2 at 3.42, 2 at 3.68 and 1 at 3.87 Å)", "In4": "3 Ga (1 at 2.78 and 2 at 3.06 Å), 5 In (1 at 3.07 and 4 at 3.28 Å) and 4 Sr (1 at 3.42, 1 at 3.63 and 2 at 3.86 Å) [distorted cuboctahedron]", "Ga1": "6 In (3 at 2.83, 2 at 3.06 and 1 at 3.20 Å) and 4 Sr (2 at 3.36, 1 at 3.49 and 1 at 3.97 Å)", "Ga2": "5 In at 2.75 to 2.94 Å and 4 Sr at 3.50 Å"}, "lowest_mixture_of_other_formulas": [{"formula": "SrIn4", "space_group": "I4/mmm", "share_of_atoms": 0.536, "formation_energy_eV_per_atom": -0.407, "structure_is_from": "the Materials Project"}, {"formula": "SrGa4", "space_group": "I4/mmm", "share_of_atoms": 0.357, "formation_energy_eV_per_atom": -0.479, "structure_is_from": "the Materials Project"}, {"formula": "SrIn2", "space_group": "P6_3/mmc", "share_of_atoms": 0.107, "formation_energy_eV_per_atom": -0.621, "structure_is_from": "the Materials Project"}], "energy_above_that_mixture_meV_per_atom": 44}, "structure": {"cell": {"a": 17.589, "b": 4.631, "c": 10.807, "beta": 125.2}, "sites": [["Sr", "2a", 0, 0, 0], ["Sr", "4i", 0.3155, 0, 0.3097], ["In", "2c", 0, 0, 0.5], ["In", "4i", 0.1631, 0, 0.4321], ["In", "4i", 0.325, 0, 0.9609], ["In", "4i", 0.4986, 0, 0.7134], ["Ga", "4i", 0.1373, 0, 0.8624], ["Ga", "4i", 0.3454, 0, 0.7266]], "relaxed_in": "r²SCAN", "before_relaxation": {"source": "a calculated one from the Alexandria database", "space_group": "C2/m", "cell": {"a": 17.666, "b": 4.667, "c": 11.033, "beta": 125.39}, "sites": [["Sr", "2a", 0, 0, 0], ["Sr", "4i", 0.3153, 0, 0.3093], ["In", "2c", 0, 0, 0.5], ["In", "4i", 0.1627, 0, 0.4315], ["In", "4i", 0.3238, 0, 0.9624], ["In", "4i", 0.4974, 0, 0.7117], ["Ga", "4i", 0.1338, 0, 0.8591], ["Ga", "4i", 0.3445, 0, 0.7292]]}}, "notes_on_the_results": {"notes": ["DFT reaches this structure both by itself and after a learned potential has taken the relaxation's first steps. No distortion of lower symmetry was looked for, except any that an order of spins or orbitals brings, so the crystal may be unstable against one.", "No moments survive from a start with parallel spins."]}, "run_times": {"relaxation_and_ground_state": ["The learned potential PET-MAD, first guess at the structure, which DFT may not use (14 atoms): 10 s on 4 vCPUs (AMD EPYC).", "r²SCAN single point, 4 runs (14 atoms): from 17 s (96 k-points, light settings) to 22 s (24 k-points, spin-polarised) on 4 vCPUs (AMD EPYC), summing to 81 s.", "r²SCAN single point, 4 runs (14 atoms): from 12 s (96 k-points, spin-polarised, light settings) to 19 s (288 k-points) on 16 vCPUs (AMD EPYC), summing to 59 s.", "r²SCAN relaxation, 4 runs (14 atoms): from 8 s (48 k-points, 4 steps) to 44 s (288 k-points, 7 steps) on 16 vCPUs (AMD EPYC), summing to 90 s.", "r²SCAN single point with band energies (14 atoms, 135 k-points, bands at 178 k-points): 28 s on 16 vCPUs (AMD EPYC).", "Together these used 53 vCPU-minutes."]}}